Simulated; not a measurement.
{"property": "capture of carriers at a defect's level", "host": "β-Ga₂O₃", "formula": "Ga2O3", "space_group": "C2/m", "defect": "Cd on a site of Ga", "symbol": "Cd_Ga", "level": "(+1/0)", "lies_on": "site 2 of Ga's 2 kinds (6 O at a mean 2.00 Å in the crystal)", "series": ["Capture at the levels of Cd_Ga in β-Ga₂O₃", "Capture at the (+1/0) level of Cd_Ga in β-Ga₂O₃, alone and with a neighbouring defect", "Capture at the (+1/0) level of defects on a site of Ga in β-Ga₂O₃", "Capture at the (+1/0) level of Cd on a cation's site, in several hosts"], "method": "Every value is calculated by DFT, and not measured, in our plane-wave PAW DFT code. Each is under its method's name: the screened hybrid HSE06; DD-r²SCAN, which is r²SCAN with a share of 1/ε∞ = 0.265 of unscreened exact exchange; the middle-range hybrid HISS; or plain r²SCAN, whose gap is too narrow. The cell has 170 sites, on r²SCAN's lattice, with one mean-value k-point and smooth cutoffs centred on 510 eV (HSE06 and HISS) and 540 eV (DD-r²SCAN and r²SCAN). Each charge's start came from a search of many sites, shapes and spins in r²SCAN and HSE06. HSE06 relaxed those starts. To find two states that a downhill path joins, one charge's structure is then given the other charge and relaxed. Each method relaxed both states at those spins, and followed each along the line through the minima, with closed shells kept unpolarised. Lower electronic states were searched for at both minima's structures, and not at the other points. The points take a looser SCF tolerance than the default, which moved a test's energy by under 0.2 meV. Where the carrier leaves its orbital on the defect, the difference of the two curves is extended as a straight line. Levels have Kumagai and Oba's correction (Phys. Rev. B 89, 195205), and count from that method's own band edges. The ions beyond the cell are added, as a second vibration that a point charge displaces, to the relaxation energies, Huang–Rhys factors, light, barriers and cross-sections. Cross-sections follow Alkauskas, Yan and Van de Walle (Phys. Rev. B 90, 075202), on each method's anharmonic curves. All take HSE06's electron–phonon coupling with the bands within 26 meV of the edge, uncorrected for the cell's charge, and a point charge's Sommerfeld factor at HSE06's harmonic mean mass. That analysis is by our own code. There is no spin–orbit coupling, dispersion term, vibrational entropy or narrowing of the gap by vibrations.", "lab_check": {"result": "This kind missed most of the marks that were set before it was compared with measurements. Only its levels passed. The figures are HSE06's, mostly for Si, Ge and GaN, and no gate oxide or silicon nitride was checked.", "levels": "Passed in HSE06 and DD-r²SCAN, and missed in the other two. 55 of 57 were found, and missed by 0.13 eV on average (10% of the gap), and by up to 0.67. DD-r²SCAN's missed by 0.13, HISS's by 0.18 and r²SCAN's by 0.28. Differences within a host missed by 0.14 eV, which is 90% of their mean size, though those over 0.2 eV had the right sign in 93% of pairs. The only three in oxides (Ga₂O₃ and ZnO) were all about 0.4 eV too shallow (34 to 71% of their depth). HSE06's gaps of GaN and AlN are 8% too narrow, and the other hybrids' 5 to 16% too wide. Oxides' gaps may be further off.", "relaxation_energies": "Missed. 20 were too large by 0.17 eV on average (53% of the measured mean), as an offset and not a factor, and the other hybrids' were larger still. In GaN about 0.07 eV of that comes from how the measured ones are defined. Changes within a host were good to 28%, and those over 0.1 eV had the right sign in 96% of pairs. Ten phonon energies were 37% too low, largely as they leave out the ions beyond the cell.", "light": "Missed. All 16 energies were too low, by 0.45 eV on average (17%; DD-r²SCAN's missed by 12% and HISS's by 11%) and by up to 1.3 in ZnO, though changes over 0.2 eV within a host all had the right sign. Ten widths in GaN were within 11% on average, but their order was unreliable.", "cross_sections": "Missed badly. 30 of 44 got a value. The 16 that release under three times their relaxation energy were off by a median factor of 10, and by up to 10⁵. The other 14 were off by a median factor of about 6,000, and by up to 10¹⁰ or more, nearly all too low, as were all 7 at attractive centres.", "barriers": "Missed. The cross-sections' own had a value for only 11, which missed by 0.02 eV on average, or as much as their size. Of the 16 classical barriers on the curves, 8 were under 0.1 eV, and the rest were 0.12 to 2.3 eV. So a high barrier or a small cross-section here doesn't show that the real capture is slow."}, "known_error": "A random sample, of 69 levels of 25 defects, was repeated in HSE06 in a cell about twice as large, at one k-point. In gaps over 2 eV the levels moved by 0.3% of the gap on average, the relaxation energies by 1.5% of their mean and the barriers by 5% of theirs. In narrower gaps those were 1.3%, 7% and 27%, the last mostly in a few cases. Cross-sections typically moved under twofold, but at worst by over 10⁵ (in Ge). By the later, fuller set of those repeats, about one in nine distances between the minima, and one in seven Huang–Rhys factors, moved by 10% or more. Searching 26 crossings in all coordinates changed their barriers by about 20% of their mean, and lowered 5 by over 0.1 eV. In a small cell, VASP's HSE06 repeated 172 sums of the two relaxation energies to 0.3% of their mean in the wider gaps, and to 0.5% in the narrower. In one more it ended in another electronic state, and was 55% higher. A barrier that rests on an extended curve is rough. Searching 47 defects again, with three times the random moves, found a state that was over 0.1 eV lower at 5 of their 154 stable charges (3%), all in oxides.", "definitions": "Q is the mass-weighted distance along the straight line from the higher charge's minimum (x = 0) to the lower's (x = 1). A charge's relaxation energy is its energy at the other's structure above its own minimum. Its phonon energy is from the cell's curvature along Q about that minimum, and its Huang–Rhys factor counts the phonons in its relaxation. A barrier on the curves is the least classical energy at which the two states meet, with the carrier at its band's edge. Tunnelling or a crossing off the line can make a real activation energy far lower, and a repulsive centre's field adds to it. Marcus's is (released − λ)²/4λ, for the mean relaxation energy λ, where the two are within twofold. A capture is inverted if it releases more than the final charge's relaxation energy. Light's energies are vertical ones, between the level and that band's edge. They're given where they lie in the gap and both charges keep the carrier on the defect, and don't show that it glows. A width is at half height, for a Gaussian. It takes one vibration along the line for all those in the cell, and so is narrower than they would give wherever soft and stiff ones both take part. A cross-section is for direct capture by many phonons alone, into one final structure, and is the coefficient over √(3kT/m), with the density-of-states mass. It leaves out capture through excited or hydrogen-like states, other vibrations, Auger capture and light, so a real one can be far larger. The carrier is taken to be in its band, though many oxides trap holes by themselves. A host's atom between the sites, with an empty site beside it, has sometimes just swung aside by about 1 Å, with its bonds whole. A small v is a vacancy.", "notes_with_values_in_HSE06_unless_they_name_another_method": ["In this host HSE06 traps a hole with no defect, about 0.24 eV from its band's edge. So a defect binds one only by as much as its level is deeper than that.", "Some of these results are doubtful; see the notes after them."], "band_gap_eV": {"HSE06": 4.21, "DD-r²SCAN": 5.54, "HISS": 5.39, "r²SCAN": 3.02}, "level_above_valence_band_eV": {"HSE06": 0.57, "DD-r²SCAN": 1.29, "HISS": 1.13, "r²SCAN": 0.05}, "distance_between_the_minima_u½Å": {"HSE06": 1.65, "DD-r²SCAN": 2.79, "HISS": 2.95, "r²SCAN": 1.24}, "longest_move_of_an_atom_Å": {"HSE06": 0.09, "DD-r²SCAN": 0.21, "HISS": 0.22, "r²SCAN": 0.09}, "part_of_each_relaxation_energy_from_ions_beyond_the_cell_eV": 0.3, "states": [{"charge": 1, "net_spin_μB": 2, "structure_in_HSE06": "One Cd lies on a 6-fold site of Ga, with 6 O at 2.06 to 2.20 Å.", "relaxation_is_a_rough_one_from_an_extended_curve_in": "r²SCAN", "relaxation_energy_eV": {"HSE06": 0.66, "DD-r²SCAN": 0.91, "HISS": 1.02, "r²SCAN": 0.46}, "phonon_energy_meV": {"HSE06": 33, "DD-r²SCAN": 28, "HISS": 29, "r²SCAN": 31}, "Huang_Rhys_factor": {"HSE06": 14.0, "DD-r²SCAN": 26.0, "HISS": 29.0, "r²SCAN": 8.8}}, {"charge": 0, "net_spin_μB": 1, "structure_in_HSE06": "One Cd lies on a 6-fold site of Ga, with 6 O at 2.11 to 2.27 Å.", "relaxation_energy_eV": {"HSE06": 0.74, "DD-r²SCAN": 1.3, "HISS": 1.41, "r²SCAN": 0.51}, "phonon_energy_meV": {"HSE06": 38, "DD-r²SCAN": 35, "HISS": 35, "r²SCAN": 37}, "Huang_Rhys_factor": {"HSE06": 15.0, "DD-r²SCAN": 32.0, "HISS": 35.0, "r²SCAN": 9.5}}], "electron_capture": {"reaction": "Cd_Ga(+1) + e⁻ → Cd_Ga(0)", "centre": "attractive", "energy_released_eV": {"HSE06": 3.64, "DD-r²SCAN": 4.25, "HISS": 4.26, "r²SCAN": 2.97}, "barrier_rests_on_an_extended_curve_in": "HSE06, DD-r²SCAN, HISS and r²SCAN", "barrier_on_the_curves_eV": {"HSE06": "over 2.5", "r²SCAN": "over 2.5"}, "Marcus's_barrier_eV": {"HSE06": "over 2.5", "DD-r²SCAN": 2.24, "HISS": 1.91, "r²SCAN": "over 2.5"}, "emitted_light_eV": {"HSE06": 2.9, "DD-r²SCAN": 2.96, "HISS": 2.86, "r²SCAN": 2.46}, "its_width_at_0_K_eV": {"HSE06": 0.45, "DD-r²SCAN": 0.55, "HISS": 0.57, "r²SCAN": 0.41}, "absorbed_light_that_frees_the_carrier_eV": {"DD-r²SCAN": 5.17, "HISS": 5.29}, "doubts_on_the_cross_section": "In HSE06 the capture releases over three times its relaxation energy, where one vibration gives far too little, and other routes usually take over. An attractive centre often captures much faster through its hydrogen-like states.", "direct_multiphonon_cross_section_at_300_K_cm²": {"HSE06": "under 1e-24", "DD-r²SCAN": "under 1e-24", "HISS": "under 1e-24", "r²SCAN": "under 1e-24"}, "in_HSE06": {"coupling_eV_per_u½Å": 0.0043, "coupling_taken_at": "Cd_Ga(0)", "Sommerfeld_factor_at_300_K": 7.7}}, "hole_capture": {"reaction": "Cd_Ga(0) + h⁺ → Cd_Ga(+1)", "centre": "neutral", "energy_released_eV": {"HSE06": 0.57, "DD-r²SCAN": 1.29, "HISS": 1.13, "r²SCAN": 0.05}, "barrier_on_the_curves_eV": {"HSE06": 0.0, "DD-r²SCAN": 0.08, "HISS": 0.01}, "Marcus's_barrier_eV": {"HSE06": 0.01, "DD-r²SCAN": 0.01, "HISS": 0.0, "r²SCAN": 0.1}, "emitted_light_eV": {"DD-r²SCAN": 0.38, "HISS": 0.1}, "absorbed_light_that_frees_the_carrier_eV": {"HSE06": 1.31, "DD-r²SCAN": 2.59, "HISS": 2.53, "r²SCAN": 0.56}, "direct_multiphonon_cross_section_at_300_K_cm²": {"HSE06": 8.9e-16, "DD-r²SCAN": 5.4e-16, "HISS": 2.8e-15, "r²SCAN": 1.7e-17}, "its_range_among_the_hybrids_in_decades": 0.7, "in_HSE06": {"coupling_eV_per_u½Å": 0.0081, "coupling_taken_at": "Cd_Ga(+1)", "Sommerfeld_factor_at_300_K": 1.0, "coefficient_at_300_K_cm³_per_s": 5.3e-09, "cross_section_cm²": {"150 K": 1.4e-15, "450 K": 6.4e-16}, "its_activation_energy_near_300_K_eV": -0.02}}, "agreement_between_methods": {"the_level_lies": {"in the gap's lower half": "HSE06, DD-r²SCAN, HISS and r²SCAN"}, "the_lower_barrier_on_the_curves_is": {"the hole's": "HSE06, DD-r²SCAN, HISS and r²SCAN"}, "the_electron's_capture_is": {"inverted": "HSE06, DD-r²SCAN, HISS and r²SCAN"}, "the_hole's_capture_is": {"not inverted": "HSE06 and r²SCAN", "inverted": "DD-r²SCAN and HISS"}, "range_of_λ_among_the_hybrids_as_percent_of_its_mean": 52}, "atoms_in_HSE06": {"orbital_that_takes_the_carrier": "By Löwdin's projections at x = 0.5 and one k-point, which can make like atoms differ, it has 32% on O3 (mostly p), 18% on O2 (mostly p), 12% on O1 (mostly p), 10% on Cd1 (mostly d) and 9% on O5 (mostly p), and 3% on the half of the atoms that is furthest from the defect.", "bonds_and_near_distances_that_change_most_Å_from_+1_to_0": ["O2–O3 3.00 → 3.11", "Ga1–O3 2.016 → 1.903", "O2–Ga3 2.125 → 2.041", "O2–Cd1 2.128 → 2.211", "Ga4–O3 1.878 → 1.806", "O2–Ga2 2.119 → 2.048", "O5–Cd1 2.196 → 2.267"], "columns": "atom | place at x = 0, in Å from the defect's middle | move to x = 1, in Å | moments at x = 0 and 1, in μB | Bader charges likewise", "nearest_atoms": ["Cd1 | 0.00 0.00 0.00 | 0.00 0.01 -0.03 | 0.21 0.11 | 1.47 1.42", "O1 | -2.01 0.00 -0.44 | -0.06 -0.01 0.01 | 0.14 0.04 | -1.23 -1.30", "O2 | 2.01 0.00 0.70 | 0.05 -0.01 0.07 | 0.25 0.04 | -1.18 -1.31", "O3 | 0.50 1.69 -1.27 | -0.01 0.04 -0.01 | 0.47 0.05 | -1.02 -1.30", "O4 | 0.51 -1.69 -1.27 | -0.01 -0.01 0.00 | 0.48 0.49 | -1.01 -1.00", "O5 | -0.12 -1.65 1.44 | 0.00 -0.04 0.01 | 0.10 0.03 | -1.27 -1.31", "O6 | -0.12 1.65 1.45 | 0.01 -0.01 0.00 | 0.10 0.10 | -1.28 -1.27", "Ga1 | 0.01 3.13 0.05 | 0.02 -0.04 -0.08 | 0.00 0.00 | 2.05 2.05", "Ga2 | 1.77 1.55 2.12 | 0.01 -0.03 -0.03 | 0.00 0.00 | 2.05 2.05", "Ga3 | 1.77 -1.56 2.12 | 0.00 0.03 -0.02 | 0.00 0.00 | 2.05 2.05", "Ga4 | -0.10 1.54 -3.04 | 0.02 0.03 0.06 | 0.01 0.00 | 1.98 1.97"]}, "curves_in_HSE06": {"columns": "x | Q in u½Å | the cell's energy in eV above its own minimum, of Cd_Ga(+1) | of Cd_Ga(0). Brackets mark a point that the curve leaves out, as one charge's electrons are changing their state there or before it, and a dash one that wasn't obtained.", "points": ["-2.65 | -4.38 | 2.597 | –", "-1.94 | -3.22 | 1.400 | –", "-1.27 | -2.11 | 0.601 | –", "-0.62 | -1.03 | 0.142 | (0.893)", "0.00 | 0.00 | 0.000 | 0.441", "0.25 | 0.41 | 0.023 | 0.257", "0.50 | 0.83 | 0.091 | 0.116", "0.75 | 1.24 | 0.204 | 0.029", "1.00 | 1.65 | 0.358 | 0.000", "1.55 | 2.56 | (0.790) | 0.146", "2.10 | 3.48 | – | 0.612", "2.65 | 4.38 | – | 1.414", "3.21 | 5.30 | – | 2.618"]}, "host_crystal": {"primitive_cell_Å": ["0.0000 3.0398 0.0000", "-1.3888 0.0000 5.6410", "6.1283 -1.5199 0.0022"], "supercell_matrix": [[-2, -2, -1], [-4, 1, 0], [1, -1, -2]], "nearest_image_Å": 12.6, "means_over_directions_in_r²SCAN": {"optical_permittivity": 3.78, "static_permittivity": 11.0, "mean_longitudinal_optical_phonon_meV": 80}, "masses_of_one_band_and_valley_in_HSE06": {"electron": {"density_of_states": 0.27, "harmonic_mean": 0.27}, "hole": {"density_of_states": 3.7, "harmonic_mean": 3.6}}}, "notes_on_the_results": {"notes_with_values_in_HSE06_unless_they_name_another_method": ["In DD-r²SCAN and HISS the carrier moves to other atoms on the way to the valence band, and the curves follow it. Its first orbital might give a lower barrier."]}, "run_times": ["HSE06 relaxation and search for lower electronic states in our DFT code, 3 runs (170 atoms): 31 to 49 s each on one H100.", "HSE06 in our DFT code: both charges' relaxations, the points of both curves, and the searches for lower electronic states (170 atoms): 267 s on one H100.", "HSE06 relaxation of the perfect supercell, and band edges in the primitive cell, in our DFT code (170 atoms): 19 s on one H200.", "HSE06 electron–phonon couplings with the band edges in our DFT code (170 atoms): 213 s on one H100.", "DD-r²SCAN in our DFT code: both charges' relaxations, the points of both curves, and the searches for lower electronic states (170 atoms): 462 s on one H100.", "DD-r²SCAN relaxation of the perfect supercell, and band edges in the primitive cell, in our DFT code (170 atoms): 17 s on one H200.", "HISS in our DFT code: both charges' relaxations, the points of both curves, and the searches for lower electronic states (170 atoms): 446 s on one H100.", "HISS relaxation of the perfect supercell, and band edges in the primitive cell, in our DFT code (170 atoms): 51 s on one H200.", "r²SCAN in our DFT code: both charges' relaxations, the points of both curves, and the searches for lower electronic states (170 atoms): 1,148 s on 32 vCPUs (Intel Xeon 6975P-C).", "r²SCAN relaxation of the perfect supercell, and band edges in the primitive cell, in our DFT code (170 atoms): 20 s on 32 vCPUs (AMD EPYC)."]}